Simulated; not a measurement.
{"formula": "Er", "space_group": "P6_3/mmc", "property": "the elastic constants, and the bulk, shear and Young's moduli", "method": {"name": "small strains, starting from the crystal as relaxed in revPBE+D3", "program": "our DFT code", "run_in": "revPBE+D3", "as_run": ["Our DFT code strained the relaxed crystal, in revPBE+D3."], "in_general": "The cell is strained slightly along each independent direction, its atoms are relaxed, and the elastic constants are read from the stresses, in the ground state's own method and magnetic order. The moduli are Hill's means for a dense polycrystal at 0 K. They say how a perfect crystal gives at first, and nothing of when it yields or breaks. Our DFT code, VASP or ABINIT gives the forces and stresses, and our own scripts fit the constants to them. Outside our DFT code they also relax the atoms, and they correct VASP's stress for its cutoff.", "caveats": ["Our PAW files hold the 4f electrons of Er in the core, as those of a trivalent ion, so its 4f moments and levels are left out unless a method treats that shell by name."]}, "notes": ["Our DFT code strained the relaxed crystal, in revPBE+D3."], "structure": {"cell": {"a": 3.534, "c": 5.485}, "sites": [["Er", "2c", "1/3", "2/3", 0.25]], "relaxed_in": "revPBE+D3", "starting_structure": "a measured one from the Crystallography Open Database"}, "values": {"bulk_modulus_in_GPa": 45, "shear_modulus_in_GPa": 32, "Young's_modulus_in_GPa": 78}, "notes_on_the_results": {"notes": ["Elastic constants in GPa (atoms relaxed under strains of about 2%, x along a and y in the plane of a and b): C₁₁ = 87.9, C₁₂ = 25.1, C₁₃ = 22.2, C₃₃ = 94.3, C₄₄ = 30.7.", "A polycrystal, by Hill's mean: bulk modulus 45.4 GPa, shear modulus 31.9 GPa, Young's modulus 77.5 GPa, Poisson's ratio 0.22."]}, "run_times": {"this_calculation": ["Our DFT code, revPBE+D3 relaxation in a fixed cell for the elastic constants, 2 runs (2 atoms, 7,935 k-points, 1 step): 3 s each on 4 vCPUs (AMD EPYC).", "Our DFT code, revPBE+D3 relaxation in a fixed cell for the elastic constants, 2 runs (2 atoms, 7,935 k-points, 3 steps): 11 to 39 s each on 16 vCPUs (AMD EPYC).", "Together these used 14 vCPU-minutes."]}}